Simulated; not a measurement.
{"formula": "Hf3Ge", "space_group": "P4_2/n", "property": "phonon spectrum", "method": {"name": "harmonic phonons by finite displacements in r²SCAN", "program": "The DFT code for the forces and phonopy 4.13 for the interpolation, with our own scripts for the force constants and sums", "known_error": "In our tests on crystals that r²SCAN makes metals without moments, the entropy at 298 K was typically 2% from the measured one and at worst 13% too low (13 crystals), the highest optical frequency at Γ, without any longitudinal shift, typically 4% and at worst 14% (14), and the zone's boundary wasn't tested."}, "notes": ["The force constants are from frozen waves at 6 distinct wavevectors, on a superlattice that is at least 10 Å across.", "The electrons are smeared by 0.15 eV, which weakens any anomaly that comes from the Fermi surface.", "The sums over the modes are given whether or not the crystal survives to each temperature, and leave out anharmonicity, thermal expansion and the electrons' part.", "The k-points can move a metal's low modes far: in our tests a denser mesh raised one by half in one metal, and made a large imaginary one real in another.", "An instability that the Fermi surface causes between the calculated wavevectors could be missed, as could a weak one to a uniform strain.", "The Debye temperature is that of a Debye spectrum with the same mean frequency, and can lie far from the usual one, which rests on the sound waves.", "The dispersion's lines are in the reciprocal axes of the conventional cell, and run from Γ up to the wave that doubles the primitive cell. A point with * is interpolated, which is least sure for the lowest branches, and can make a real mode imaginary. Only the lowest and the highest modes are listed, and … stands for the rest.", "The values leave out spin–orbit coupling."], "values": {"has_imaginary_modes": false, "highest_frequency_cm-1": 229, "optical_frequencies_at_gamma_cm-1": [38, 47, 47, 55, 63, 63, 65, 69, 70, 71, 71, 74, 80, 82, 83, 83, 86, 86, 86, 88, 88, 89, 90, 93, 93, 93, 95, 100, 101, 103, 105, 105, 105, 106, 106, 106, 108, 109, 109, 111, 112, 112, 115, 115, 116, 116, 122, 124, 124, 124, 125, 127, 128, 128, 129, 129, 130, 130, 130, 134, 136, 139, 139, 141, 142, 142, 143, 144, 146, 199, 199, 200, 200, 203, 203, 204, 204, 217, 219, 219, 221, 222, 222, 222, 222, 222, 223, 225, 225, 227, 227, 228, 229], "frequencies_at_zone_boundary_cm-1": {"X": [32, 32, 35, 35, 49, 49, 60, 60, 62, 62, 65, 65, 69, 69, 71, 71, 77, 77, 83, 83, 86, 86, 89, 89, 92, 92, 94, 94, 94, 94, 100, 100, 101, 101, 103, 103, 105, 105, 108, 108, 112, 112, 115, 115, 115, 115, 118, 118, 119, 119, 121, 121, 125, 125, 127, 127, 127, 127, 132, 132, 134, 134, 135, 135, 138, 138, 138, 138, 143, 143, 146, 146, 198, 198, 200, 200, 203, 203, 204, 204, 219, 219, 220, 220, 222, 222, 222, 222, 223, 223, 225, 225, 226, 226, 229, 229], "M": [37, 37, 46, 46, 46, 46, 49, 49, 59, 59, 63, 63, 71, 71, 76, 76, 81, 81, 86, 86, 87, 87, 88, 88, 91, 91, 94, 94, 98, 98, 99, 99, 99, 99, 102, 102, 106, 106, 106, 106, 111, 111, 114, 114, 114, 114, 118, 118, 118, 118, 122, 122, 123, 123, 123, 123, 125, 125, 132, 132, 133, 133, 137, 137, 139, 139, 141, 141, 144, 144, 148, 148, 197, 197, 202, 202, 203, 203, 204, 204, 219, 219, 221, 221, 222, 222, 222, 222, 223, 223, 225, 225, 226, 226, 229, 229], "A": [60, 60, 64, 67, 68, 68, 69, 71, 72, 72, 77, 78, 78, 80, 83, 83, 86, 88, 88, 88, 88, 90, 90, 91, 92, 92, 93, 96, 97, 97, 97, 102, 102, 107, 107, 109, 111, 111, 112, 113, 113, 113, 117, 119, 120, 120, 121, 122, 122, 125, 125, 126, 127, 127, 128, 128, 128, 128, 131, 131, 133, 133, 133, 139, 140, 140, 141, 142, 142, 143, 143, 143, 196, 198, 198, 199, 199, 200, 201, 202, 207, 210, 214, 214, 214, 214, 215, 219, 219, 222, 224, 224, 225, 225, 226, 228], "Z": [60, 60, 66, 66, 69, 69, 70, 70, 74, 74, 75, 75, 80, 80, 80, 80, 85, 85, 89, 89, 92, 92, 93, 93, 94, 94, 98, 98, 98, 98, 100, 100, 102, 102, 105, 105, 109, 109, 111, 111, 113, 113, 114, 114, 116, 116, 118, 118, 119, 119, 126, 126, 127, 127, 130, 130, 132, 132, 132, 132, 135, 135, 136, 136, 140, 140, 141, 141, 142, 142, 149, 149, 197, 197, 198, 198, 198, 198, 201, 201, 210, 210, 211, 211, 217, 217, 217, 217, 222, 222, 222, 222, 224, 224, 228, 228], "R": [62, 62, 63, 63, 68, 68, 70, 70, 75, 75, 76, 76, 80, 80, 83, 83, 84, 84, 87, 87, 88, 88, 93, 93, 94, 94, 96, 96, 99, 99, 100, 100, 103, 103, 108, 108, 110, 110, 112, 112, 114, 114, 115, 115, 118, 118, 121, 121, 123, 123, 125, 125, 126, 126, 128, 128, 129, 129, 132, 132, 134, 134, 136, 136, 138, 138, 140, 140, 144, 144, 148, 148, 197, 197, 198, 198, 199, 199, 201, 201, 209, 209, 213, 213, 215, 215, 217, 217, 221, 221, 223, 223, 224, 224, 228, 228]}, "dispersion_cm-1": {"(ζ, 0, 0)": {"ζ = 0": [0, 0, 0, 38, 47, 47, 55, 63, 63, 65, 69, 70, 71, 71, 74, 80, 82, 83, 83, 85, 85, 85, 88, 88, "…", 223, 225, 225, 227, 227, 228, 229], "ζ = 1/4*": [17, 19, 32, 40, 43, 47, 56, 57, 64, 66, 67, 68, 69, 71, 74, "…", 226, 226, 227, 229, 229], "ζ = 1/2": [32, 32, 35, 35, 49, 49, 60, 60, 62, 62, 65, 65, 69, 69, 71, 71, 77, 77, 83, 83, 86, 86, 89, 89, 92, 92, 94, 94, 94, 94, "…", 222, 222, 223, 223, 225, 225, 226, 226, 229, 229]}, "(ζ, ζ, 0)": {"ζ = 0": [0, 0, 0, 38, 47, 47, 55, 63, 63, 65, 69, 70, 71, 71, 74, 80, 82, 83, 83, 85, 85, 85, 88, 88, "…", 223, 225, 225, 227, 227, 228, 229], "ζ = 1/4*": [23, 24, 42, 42, 45, 47, 54, 57, 59, 64, 65, 67, 67, 72, 72, "…", 225, 225, 226, 227, 229, 229], "ζ = 1/2": [37, 37, 46, 46, 46, 46, 49, 49, 59, 59, 63, 63, 71, 71, 76, 76, 81, 81, 86, 86, 87, 87, 88, 88, 91, 91, 94, 94, 98, 98, "…", 222, 222, 223, 223, 225, 225, 226, 226, 229, 229]}, "(0, 0, ζ)": {"ζ = 0": [0, 0, 0, 38, 47, 47, 55, 63, 63, 65, 69, 70, 71, 71, 74, 80, 82, 83, 83, 85, 85, 85, 88, 88, "…", 223, 225, 225, 227, 227, 228, 229], "ζ = 1/4*": [35, 35, 50, 59, 61, 61, 63, 67, 69, 71, 72, 72, 73, 78, 78, 81, 83, 83, 88, 88, 88, "…", 223, 223, 224, 225, 226, 227, 227], "ζ = 1/2": [60, 60, 66, 66, 69, 69, 70, 70, 74, 74, 75, 75, 79, 79, 80, 80, 85, 85, 89, 89, 92, 92, 93, 93, 94, 94, 98, 98, 98, 98, "…", 217, 217, 217, 217, 222, 222, 222, 222, 224, 224, 228, 228]}}, "density_of_states": {"bin_width_cm-1": 20, "percent_of_modes": [0, 1, 4, 11, 17, 18, 19, 5, 0, 4, 11, 10]}, "mean_frequency_cm-1": 131, "mean_frequency_by_element_cm-1": {"Hf": 110, "Ge": 194}, "debye_temperature_of_the_mean_frequency_K": 251, "widest_gap_cm-1": 47, "branch_groups": [{"branches": 72, "range_cm-1": [0, 149], "kinetic_energy_percent": {"Hf": 94}}, {"branches": 24, "range_cm-1": [196, 229], "kinetic_energy_percent": {"Ge": 83, "Hf": 17}}], "zero_point_energy_meV_per_atom": 24.4, "vibrational_free_energy_meV_per_atom": {"50 K": 24, "100 K": 18, "200 K": -5, "298 K": -41, "600 K": -192, "1000 K": -454}, "vibrational_entropy_J_per_K_mol_atoms": {"50 K": 5.0, "100 K": 15.0, "200 K": 29.6, "298 K": 39.0, "600 K": 56.1, "1000 K": 68.8}, "isochoric_heat_capacity_J_per_K_mol_atoms": {"50 K": 10.1, "100 K": 18.5, "200 K": 23.0, "298 K": 24.0, "600 K": 24.7, "1000 K": 24.9}, "isochoric_specific_heat_at_298_K_J_per_g_K": 0.158, "mean_on_site_force_constant_N_per_m": {"Hf": 142, "Ge": 170}, "rms_displacement_along_one_axis_at_298_K_Å": {"Hf": 0.072, "Ge": 0.069}, "rms_displacement_along_one_axis_at_0_K_Å": {"Hf": 0.031, "Ge": 0.037}, "rms_displacement_by_axis_at_298_K_Å": {"Hf": {"c": 0.076, "perpendicular to c": 0.07}, "Ge": {"c": 0.068, "perpendicular to c": 0.069}}}, "structure": {"origin_choice": 2, "cell": {"a": 10.936, "c": 5.417}, "sites": [["Hf", "8g", 0.034, 0.5686, 0.2446], ["Hf", "8g", 0.1096, 0.2224, 0.0284], ["Hf", "8g", 0.1428, 0.6677, 0.7242], ["Ge", "8g", 0.0463, 0.2087, 0.5359]], "relaxed_in": "r²SCAN", "starting_structure": "a calculated one from the Materials Project"}, "ground_state": {"method": "r²SCAN", "program": "dft", "energy_above_hull_meV_per_atom": 19, "magnetic_order": "none"}, "notes_on_the_results": {"notes": ["The zone's boundary is listed only where a wave doubles the cell. The softest mode there has 90% of its kinetic energy on Hf, and moves the atoms mostly along c. Hf moves furthest."]}, "run_times": {"this_property": ["r²SCAN single point, 112 runs: from 25 s (32 atoms, 64 k-points) to 5.9 min (64 atoms, 32 k-points) on 16 vCPUs (AMD EPYC), summing to 7.2 h.", "phonopy, phonon spectrum and thermal properties from given force constants (32 atoms): 3 s on 4 vCPUs (AMD EPYC).", "phonopy, phonon density of states from given force constants (32 atoms): 2 s on 4 vCPUs (AMD EPYC).", "phonopy, phonon dispersion from given force constants (32 atoms): 2 s on 4 vCPUs (AMD EPYC).", "Together these used 116 vCPU-hours."]}}